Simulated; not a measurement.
{"property": "capture of carriers at a defect's level", "host": "monoclinic HfO₂", "formula": "HfO2", "space_group": "P2_1/c", "defect": "Lu on a site of Hf next to a vacancy of O", "symbol": "Lu_Hf–v_O", "level": "(0/-1)", "lies_on": "site 2 of O's 2 kinds (3 Hf at a mean 2.08 Å in the crystal)", "series": ["Capture at the levels of Lu_Hf–v_O in monoclinic HfO₂", "Capture at the (0/-1) level of Lu_Hf in monoclinic HfO₂, alone and with a neighbouring defect", "Capture at the (0/-1) level of v_O in monoclinic HfO₂, alone and with a neighbouring defect"], "method": "Every value is calculated by DFT, and not measured, in our plane-wave PAW DFT code. Each is under its method's name: the screened hybrid HSE06; DD-r²SCAN, which is r²SCAN with a share of 1/ε∞ = 0.22 of unscreened exact exchange; the middle-range hybrid HISS; or plain r²SCAN, whose gap is too narrow. The cell has 144 sites, on r²SCAN's lattice, with one mean-value k-point and smooth cutoffs centred on 510 eV (HSE06 and HISS) and 540 eV (DD-r²SCAN and r²SCAN). Each charge's start came from a search of many sites, shapes and spins in r²SCAN and HSE06, on an earlier build. HSE06 relaxed those starts. To find two states that a downhill path joins, one charge's structure is then given the other charge and relaxed. Each method relaxed both states at those spins, and followed each along the line through the minima, with closed shells kept unpolarised. Lower electronic states were searched for at both minima's structures, and not at the other points. The points take a looser SCF tolerance than the default, which moved a test's energy by under 0.2 meV. Where the carrier leaves its orbital on the defect, the difference of the two curves is extended as a straight line. Levels have Kumagai and Oba's correction (Phys. Rev. B 89, 195205), and count from that method's own band edges. The ions beyond the cell are added, as a second vibration that a point charge displaces, to the relaxation energies, Huang–Rhys factors, light, barriers and cross-sections. Cross-sections follow Alkauskas, Yan and Van de Walle (Phys. Rev. B 90, 075202), on each method's anharmonic curves. All take HSE06's electron–phonon coupling with the bands within 26 meV of the edge, uncorrected for the cell's charge, and a point charge's Sommerfeld factor at HSE06's harmonic mean mass. That analysis is by our own code. There is no spin–orbit coupling, dispersion term, vibrational entropy or narrowing of the gap by vibrations.", "lab_check": {"result": "This kind missed most of the marks that were set before it was compared with measurements. Only its levels passed. The figures are HSE06's, mostly for Si, Ge and GaN, and no gate oxide or silicon nitride was checked.", "levels": "Passed in HSE06 and DD-r²SCAN, and missed in the other two. 55 of 57 were found, and missed by 0.13 eV on average (10% of the gap), and by up to 0.67. DD-r²SCAN's missed by 0.13, HISS's by 0.18 and r²SCAN's by 0.28. Differences within a host missed by 0.14 eV, which is 90% of their mean size, though those over 0.2 eV had the right sign in 93% of pairs. The only three in oxides (Ga₂O₃ and ZnO) were all about 0.4 eV too shallow (34 to 71% of their depth). HSE06's gaps of GaN and AlN are 8% too narrow, and the other hybrids' 5 to 16% too wide. Oxides' gaps may be further off.", "relaxation_energies": "Missed. 20 were too large by 0.17 eV on average (53% of the measured mean), as an offset and not a factor, and the other hybrids' were larger still. In GaN about 0.07 eV of that comes from how the measured ones are defined. Changes within a host were good to 28%, and those over 0.1 eV had the right sign in 96% of pairs. Ten phonon energies were 37% too low, largely as they leave out the ions beyond the cell.", "light": "Missed. All 16 energies were too low, by 0.45 eV on average (17%; DD-r²SCAN's missed by 12% and HISS's by 11%) and by up to 1.3 in ZnO, though changes over 0.2 eV within a host all had the right sign. Ten widths in GaN were within 11% on average, but their order was unreliable.", "cross_sections": "Missed badly. 30 of 44 got a value. The 16 that release under three times their relaxation energy were off by a median factor of 10, and by up to 10⁵. The other 14 were off by a median factor of about 6,000, and by up to 10¹⁰ or more, nearly all too low, as were all 7 at attractive centres.", "barriers": "Missed. The cross-sections' own had a value for only 11, which missed by 0.02 eV on average, or as much as their size. Of the 16 classical barriers on the curves, 8 were under 0.1 eV, and the rest were 0.12 to 2.3 eV. So a high barrier or a small cross-section here doesn't show that the real capture is slow."}, "known_error": "A random sample, of 69 levels of 25 defects, was repeated in HSE06 in a cell about twice as large, at one k-point. In gaps over 2 eV the levels moved by 0.3% of the gap on average, the relaxation energies by 1.5% of their mean and the barriers by 5% of theirs. In narrower gaps those were 1.3%, 7% and 27%, the last mostly in a few cases. Cross-sections typically moved under twofold, but at worst by over 10⁵ (in Ge). By the later, fuller set of those repeats, about one in nine distances between the minima, and one in seven Huang–Rhys factors, moved by 10% or more. Searching 26 crossings in all coordinates changed their barriers by about 20% of their mean, and lowered 5 by over 0.1 eV. In a small cell, VASP's HSE06 repeated 172 sums of the two relaxation energies to 0.3% of their mean in the wider gaps, and to 0.5% in the narrower. In one more it ended in another electronic state, and was 55% higher. A barrier that rests on an extended curve is rough. Searching 61 defects again, with three times the random moves, found a lower state at 7 of their 183 stable charges (4%).", "definitions": "Q is the mass-weighted distance along the straight line from the higher charge's minimum (x = 0) to the lower's (x = 1). A charge's relaxation energy is its energy at the other's structure above its own minimum. Its phonon energy is from the cell's curvature along Q about that minimum, and its Huang–Rhys factor counts the phonons in its relaxation. A barrier on the curves is the least classical energy at which the two states meet, with the carrier at its band's edge. Tunnelling or a crossing off the line can make a real activation energy far lower, and a repulsive centre's field adds to it. Marcus's is (released − λ)²/4λ, for the mean relaxation energy λ, where the two are within twofold. A capture is inverted if it releases more than the final charge's relaxation energy. Light's energies are vertical ones, between the level and that band's edge. They're given where they lie in the gap and both charges keep the carrier on the defect, and don't show that it glows. A width is at half height, for a Gaussian. It takes one vibration along the line for all those in the cell, and so is narrower than they would give wherever soft and stiff ones both take part. A cross-section is for direct capture by many phonons alone, into one final structure, and is the coefficient over √(3kT/m), with the density-of-states mass. It leaves out capture through excited or hydrogen-like states, other vibrations, Auger capture and light, so a real one can be far larger. The carrier is taken to be in its band, though many oxides trap holes by themselves. A host's atom between the sites, with an empty site beside it, has sometimes just swung aside by about 1 Å, with its bonds whole. A small v is a vacancy.", "notes_with_values_in_HSE06_unless_they_name_another_method": ["In this host HSE06 traps a hole with no defect, about 0.11 eV from its band's edge. So a defect binds one only by as much as its level is deeper than that."], "band_gap_eV": {"HSE06": 5.72, "DD-r²SCAN": 6.58, "HISS": 6.58, "r²SCAN": 4.59}, "level_above_valence_band_eV": {"HSE06": 4.54, "DD-r²SCAN": 5.05, "HISS": 5.19, "r²SCAN": 3.79}, "distance_between_the_minima_u½Å": {"HSE06": 3.02, "DD-r²SCAN": 2.99, "HISS": 3.05, "r²SCAN": 2.92}, "longest_move_of_an_atom_Å": {"HSE06": 0.13, "DD-r²SCAN": 0.13, "HISS": 0.14, "r²SCAN": 0.13}, "part_of_each_relaxation_energy_from_ions_beyond_the_cell_eV": 0.28, "states": [{"charge": 0, "net_spin_μB": 1, "structure_in_HSE06": "One Lu lies on a 7-fold site of Hf, with 6 O at 2.12 to 2.26 Å. A 3-fold site of O is empty, 2.10 Å from the Lu.", "relaxation_energy_eV": {"HSE06": 0.98, "DD-r²SCAN": 1.0, "HISS": 1.05, "r²SCAN": 0.92}, "phonon_energy_meV": {"HSE06": 25, "DD-r²SCAN": 26, "HISS": 26, "r²SCAN": 25}, "Huang_Rhys_factor": {"HSE06": 31.0, "DD-r²SCAN": 31.0, "HISS": 32.0, "r²SCAN": 29.0}}, {"charge": -1, "net_spin_μB": 0, "structure_in_HSE06": "One Lu lies on a 7-fold site of Hf, with 6 O at 2.13 to 2.37 Å. A 3-fold site of O is empty, 1.97 Å from the Lu.", "relaxation_energy_eV": {"HSE06": 0.93, "DD-r²SCAN": 0.95, "HISS": 0.99, "r²SCAN": 0.85}, "phonon_energy_meV": {"HSE06": 25, "DD-r²SCAN": 25, "HISS": 26, "r²SCAN": 24}, "Huang_Rhys_factor": {"HSE06": 29.0, "DD-r²SCAN": 30.0, "HISS": 31.0, "r²SCAN": 27.0}}], "electron_capture": {"reaction": "Lu_Hf–v_O(0) + e⁻ → Lu_Hf–v_O(-1)", "centre": "neutral", "energy_released_eV": {"HSE06": 1.18, "DD-r²SCAN": 1.53, "HISS": 1.39, "r²SCAN": 0.8}, "barrier_on_the_curves_eV": {"HSE06": 0.02, "HISS": 0.04, "r²SCAN": 0.0}, "Marcus's_barrier_eV": {"HSE06": 0.01, "DD-r²SCAN": 0.08, "HISS": 0.03, "r²SCAN": 0.0}, "emitted_light_eV": {"HSE06": 0.26, "DD-r²SCAN": 0.58, "HISS": 0.39}, "absorbed_light_that_frees_the_carrier_eV": {"HSE06": 2.17, "DD-r²SCAN": 2.54, "HISS": 2.43, "r²SCAN": 1.71}, "direct_multiphonon_cross_section_at_300_K_cm²": {"HSE06": 3.5e-16, "DD-r²SCAN": 4.7e-17, "HISS": 1.9e-16, "r²SCAN": 5e-16}, "its_range_among_the_hybrids_in_decades": 0.9, "in_HSE06": {"coupling_eV_per_u½Å": 0.0045, "coupling_taken_at": "Lu_Hf–v_O(-1)", "Sommerfeld_factor_at_300_K": 1.0, "coefficient_at_300_K_cm³_per_s": 3.2e-09, "cross_section_cm²": {"150 K": 4.4e-16, "450 K": 3e-16}, "its_activation_energy_near_300_K_eV": -0.01}}, "hole_capture": {"reaction": "Lu_Hf–v_O(-1) + h⁺ → Lu_Hf–v_O(0)", "centre": "attractive", "energy_released_eV": {"HSE06": 4.54, "DD-r²SCAN": 5.05, "HISS": 5.19, "r²SCAN": 3.79}, "barrier_on_the_curves_eV": {"HSE06": "over 2.5", "DD-r²SCAN": "over 2.5", "HISS": "over 2.5"}, "Marcus's_barrier_eV": {"HSE06": "over 2.5", "DD-r²SCAN": "over 2.5", "HISS": "over 2.5", "r²SCAN": 2.4}, "emitted_light_eV": {"HSE06": 3.55, "DD-r²SCAN": 4.04, "HISS": 4.14, "r²SCAN": 2.87}, "its_width_at_0_K_eV": {"HSE06": 0.48, "DD-r²SCAN": 0.48, "HISS": 0.49, "r²SCAN": 0.47}, "absorbed_light_that_frees_the_carrier_eV": {"HSE06": 5.46, "DD-r²SCAN": 6.0, "HISS": 6.18}, "doubts_on_the_cross_section": "In HSE06 the capture releases over three times its relaxation energy, where one vibration gives far too little, and other routes usually take over. The coupling along the line is very weak, as it is where symmetry forbids it, so other vibrations, or a band just past the edge, may carry the capture. An attractive centre often captures much faster through its hydrogen-like states.", "direct_multiphonon_cross_section_at_300_K_cm²": {"HSE06": "under 1e-24", "DD-r²SCAN": "under 1e-24", "HISS": "under 1e-24", "r²SCAN": "under 1e-24"}, "in_HSE06": {"coupling_eV_per_u½Å": 0.0029, "coupling_taken_at": "Lu_Hf–v_O(0)", "Sommerfeld_factor_at_300_K": 15.0}}, "agreement_between_methods": {"the_level_lies": {"in the gap's upper half": "HSE06, DD-r²SCAN, HISS and r²SCAN"}, "the_lower_barrier_on_the_curves_is": {"the electron's": "HSE06, DD-r²SCAN, HISS and r²SCAN"}, "the_electron's_capture_is": {"inverted": "HSE06, DD-r²SCAN and HISS", "not inverted": "r²SCAN"}, "the_hole's_capture_is": {"inverted": "HSE06, DD-r²SCAN, HISS and r²SCAN"}, "range_of_λ_among_the_hybrids_as_percent_of_its_mean": 7}, "atoms_in_HSE06": {"orbital_that_takes_the_carrier": "By Löwdin's projections at x = 0.5 and one k-point, which can make like atoms differ, it has 31% on Hf1 (mostly d), 27% on Hf2 (mostly d) and 20% on Lu1 (mostly d), and 3% on the half of the atoms that is furthest from the defect.", "bonds_and_near_distances_that_change_most_Å_from_0_to_-1": ["Hf1–Lu1 4.042 → 3.802", "Hf2–Hf1 3.438 → 3.258", "Hf2–Lu1 3.537 → 3.361", "O4–Lu1 2.243 → 2.369", "Hf1–O12 2.194 → 2.311", "Hf1–O10 2.090 → 2.185", "Hf2–O13 2.077 → 2.159", "Hf2–O11 2.219 → 2.286", "O6–Hf3 2.190 → 2.138"], "shortest_distances_between_a_vacancy's_neighbours_Å": ["Hf–Hf 3.44 → 3.26 (3.31 in the perfect crystal)", "Hf–Lu 3.54 → 3.36 (3.41 in the perfect crystal)", "Hf–Lu 4.04 → 3.80 (3.91 in the perfect crystal)"], "columns": "atom | place at x = 0, in Å from the defect's middle | move to x = 1, in Å | moments at x = 0 and 1, in μB | Bader charges likewise", "nearest_atoms": ["Lu1 | -0.60 -0.79 0.36 | 0.07 0.09 -0.05 | 0.17 0.00 | 2.16 2.09", "O1 | 1.26 -1.78 0.61 | -0.01 -0.05 0.04 | 0.01 0.00 | -1.38 -1.38", "Hf1 | 2.40 1.90 -0.08 | -0.12 -0.06 -0.03 | 0.31 0.00 | 2.42 2.19", "O2 | 0.25 0.03 2.23 | -0.02 -0.05 0.05 | 0.02 0.00 | -1.38 -1.38", "O3 | -1.28 -2.27 -1.12 | 0.02 0.02 0.00 | 0.00 0.00 | -1.41 -1.41", "O4 | -1.70 -2.31 1.57 | 0.00 -0.01 0.00 | 0.01 0.00 | -1.41 -1.41", "O5 | -2.20 0.43 1.38 | 0.01 0.00 -0.01 | 0.00 0.00 | -1.42 -1.42", "O6 | -1.62 0.36 -1.30 | -0.09 -0.01 -0.03 | 0.03 0.00 | -1.44 -1.44", "O7 | 1.56 2.49 -1.93 | 0.01 0.02 -0.05 | 0.03 0.00 | -1.40 -1.38", "O8 | 1.01 -0.08 -2.92 | 0.01 -0.01 -0.04 | 0.02 0.00 | -1.38 -1.38", "O9 | 1.11 3.29 0.65 | 0.02 0.06 -0.01 | 0.01 0.00 | -1.37 -1.38", "Hf3 | -2.35 -1.17 -2.69 | 0.00 0.01 0.00 | 0.01 0.00 | 2.77 2.77", "O10 | 3.89 2.99 -1.05 | -0.01 -0.01 -0.01 | 0.01 0.00 | -1.40 -1.41", "O11 | -1.28 0.40 -3.92 | -0.01 -0.02 -0.01 | 0.00 0.00 | -1.41 -1.41", "O12 | 3.46 2.92 1.55 | -0.01 0.00 0.02 | 0.01 0.00 | -1.41 -1.41", "O13 | -0.80 2.92 -3.69 | 0.00 0.00 0.01 | 0.01 0.00 | -1.40 -1.41"]}, "curves_in_HSE06": {"columns": "x | Q in u½Å | the cell's energy in eV above its own minimum, of Lu_Hf–v_O(0) | of Lu_Hf–v_O(-1). Brackets mark a point that the curve leaves out, as one charge's electrons are changing their state there or before it, and a dash one that wasn't obtained.", "points": ["-1.88 | -5.69 | 2.567 | –", "-1.39 | -4.19 | 1.402 | (3.091)", "-0.91 | -2.76 | 0.604 | (2.205)", "-0.45 | -1.35 | 0.142 | 1.314", "0.00 | 0.00 | 0.000 | 0.643", "0.25 | 0.76 | 0.044 | 0.365", "0.50 | 1.51 | 0.176 | 0.164", "0.75 | 2.27 | 0.395 | 0.041", "1.00 | 3.02 | 0.700 | 0.000", "1.46 | 4.41 | 1.486 | 0.144", "1.94 | 5.85 | 2.608 | 0.607", "2.41 | 7.30 | 4.050 | 1.408", "2.91 | 8.78 | 5.873 | 2.610"]}, "host_crystal": {"primitive_cell_Å": ["5.1136 0.0000 -0.0068", "0.0000 5.1816 0.0000", "-0.8647 0.0000 5.2237"], "supercell_matrix": [[-1, 2, -1], [1, 2, 1], [2, -1, -1]], "nearest_image_Å": 12.4, "means_over_directions_in_r²SCAN": {"optical_permittivity": 4.55, "static_permittivity": 17.6, "mean_longitudinal_optical_phonon_meV": 83}, "masses_of_one_band_and_valley_in_HSE06": {"electron": {"density_of_states": 1.6, "harmonic_mean": 1.3}, "hole": {"density_of_states": 3.1, "harmonic_mean": 2.7}}}, "run_times": ["HSE06 relaxation and search for lower electronic states in our DFT code, 3 runs (143 atoms): 31 to 47 s each on one H100.", "HSE06 in our DFT code: both charges' relaxations, the points of both curves, and the searches for lower electronic states (143 atoms): 264 s on one H100.", "HSE06 relaxation of the perfect supercell, and band edges in the primitive cell, in our DFT code (144 atoms): 19 s on one H200.", "HSE06 electron–phonon couplings with the band edges in our DFT code (143 atoms): 177 s on one H100.", "DD-r²SCAN in our DFT code: both charges' relaxations, the points of both curves, and the searches for lower electronic states (143 atoms): 323 s on one H100.", "DD-r²SCAN relaxation of the perfect supercell, and band edges in the primitive cell, in our DFT code (144 atoms): 17 s on one H200.", "HISS in our DFT code: both charges' relaxations, the points of both curves, and the searches for lower electronic states (143 atoms): 332 s on one H100.", "HISS relaxation of the perfect supercell, and band edges in the primitive cell, in our DFT code (144 atoms): 49 s on one H200.", "r²SCAN in our DFT code: both charges' relaxations, the points of both curves, and the searches for lower electronic states (143 atoms): 1,690 s on 32 vCPUs (Intel Xeon 6975P-C).", "r²SCAN relaxation of the perfect supercell, and band edges in the primitive cell, in our DFT code (144 atoms): 20 s on 32 vCPUs (AMD EPYC)."]}